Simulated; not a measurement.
{"formula": "C5H7N3O3", "space_group": "P2_1/c", "property": "relaxed structure and formation energy", "method": {"name": "r²SCAN+rVV10", "program": "dft", "known_error": "On molecular and organic crystals with hydrogen in our tests, none with a Hubbard U, it put 14 formation energies 0.1 eV per atom below their measured enthalpies, and made volumes 5% too small, on average. Its competing phases and elements may have used any of our builds. Put on one zero, their energies agreed within 0.13 meV per atom in nine of ten, but about one magnetic run in fifty ended in another state."}, "notes": ["The hull is built from a list of measured and predicted phases of these elements, in the same method. Most of those were relaxed by a learned potential and then loosely by DFT, which in a few left the potential's cell as it was.", "The formation energy leaves out zero-point energy, which matters with so much hydrogen, and in our tests those of compounds rich in N–H bonds lay 0.06 to 0.19 eV per atom below their measured enthalpies.", "The cohesive energy is relative to free atoms, and not to free molecules.", "An organic compound can lie far above the hull and still keep, since its bonds change only over high barriers.", "The groups are judged by their atoms' distances, and leave out bonds to metals.", "A label such as C1 counts that element's sites, in the structure's order.", "The formation energy is relative to graphite, H₂ molecules, O₂ molecules and N₂ molecules.", "In a crystal of molecules, the gap in r²SCAN+rVV10 was typically 35 to 45% narrower than by G₀W₀ in our tests."], "structure": {"cell": {"a": 9.192, "b": 6.729, "c": 10.547, "beta": 94.64}, "sites": [["C", "4e", 0.1317, 0.1143, 0.145], ["C", "4e", 0.1972, 0.0378, 0.2612], ["C", "4e", 0.2261, 0.1702, 0.0511], ["C", "4e", 0.3455, 0.0291, 0.2805], ["C", "4e", 0.3736, 0.1569, 0.0766], ["H", "4e", 0.0563, 0.7004, 0.456], ["H", "4e", 0.0804, 0.5914, 0.3096], ["H", "4e", 0.13, -0.0114, 0.3348], ["H", "4e", 0.1814, 0.2241, 0.9595], ["H", "4e", 0.4006, 0.5239, 0.8685], ["H", "4e", 0.4505, 0.1996, 0.0089], ["H", "4e", 0.4561, 0.579, 0.29], ["O", "4e", 0.1123, 0.6252, 0.0943], ["O", "4e", 0.2735, 0.5449, 0.2465], ["O", "4e", 0.3435, 0.6555, 0.0674], ["N", "4e", 0.0121, 0.6313, 0.3761], ["N", "4e", 0.2435, 0.6098, 0.1345], ["N", "4e", 0.4318, 0.0895, 0.1902]], "relaxed_in": "r²SCAN+rVV10", "before_relaxation": {"source": "a measured one from the Crystallography Open Database", "space_group": "P2_1/c", "cell": {"a": 9.172, "b": 6.908, "c": 10.824, "beta": 93.62}, "sites": [["C", "4e", 0.1269, 0.1191, 0.1451], ["C", "4e", 0.1865, 0.0461, 0.26], ["C", "4e", 0.2265, 0.1709, 0.0556], ["C", "4e", 0.3341, 0.0358, 0.2819], ["C", "4e", 0.373, 0.1559, 0.0837], ["H", "4e", 0.0518, 0.6801, 0.4503], ["H", "4e", 0.0767, 0.6031, 0.3214], ["H", "4e", 0.1237, 0.0046, 0.3213], ["H", "4e", 0.1911, 0.2159, 0.9764], ["H", "4e", 0.3736, 0.5113, 0.8594], ["H", "4e", 0.4392, 0.1916, 0.0236], ["H", "4e", 0.4795, 0.5853, 0.2881], ["O", "4e", 0.12, 0.6289, 0.0936], ["O", "4e", 0.2773, 0.5552, 0.2437], ["O", "4e", 0.3525, 0.6511, 0.0672], ["N", "4e", 0.0167, 0.636, 0.3782], ["N", "4e", 0.2502, 0.6124, 0.1333], ["N", "4e", 0.4254, 0.0914, 0.1952]]}}, "values": {"formation_energy_eV_per_atom": -0.246, "energy_above_hull_meV_per_atom": 359, "cohesive_energy_eV_per_atom": 4.57, "band_gap_eV": 3.72, "gap_is_direct": true, "least_direct_gap_eV": 3.72, "density_g_per_cm3": 1.61, "volume_Å3_per_atom": 9.03, "magnetic_order": "none", "covalent_groups_of_non_metals_per_formula_unit": {"C5H7N2": 1, "NO3": 1}, "dimensions_of_bonding": 0, "is_polar": false, "nearest_neighbours_Å": {"H–N": 1.01, "C–H": 1.08, "O–N": 1.24, "C–N": 1.33}, "neighbours": {"C1": "1 N at 1.33 Å and 2 C at 1.42 Å", "C2 and C3": "1 H at 1.08 Å and 2 C at 1.36 to 1.42 Å (C–C–C 120°)", "C4 and C5": "1 H at 1.08 Å, 1 N at 1.35 Å and 1 C at 1.36 Å (N–C–C 121°)", "H1 and H2": "1 N at 1.01 to 1.02 Å, facing 1 O at 1.91 to 1.97 Å (N–H···O 154 to 168°)", "H3, H4, H5 and H6": "1 C at 1.08 Å", "H7": "1 N at 1.04 Å, facing 1 O at 1.72 Å (N–H···O 175°)", "O1, O2 and O3": "1 N at 1.24 to 1.27 Å", "N1": "2 H at 1.01 and 1.02 Å (118° apart) and 1 C at 1.33 Å", "N2": "3 O (1 at 1.24, 1 at 1.25 and 1 at 1.27 Å)", "N3": "1 H at 1.04 Å and 2 C at 1.35 Å (C–N–C 121°)"}, "lowest_mixture_of_other_formulas": [{"formula": "NH4CH2O2N", "space_group": "Ibam", "share_of_atoms": 0.458, "formation_energy_eV_per_atom": -0.731, "structure_is_from": "the Materials Project"}, {"formula": "NH4HCO3", "space_group": "Pccn", "share_of_atoms": 0.278, "formation_energy_eV_per_atom": -0.965, "structure_is_from": "the Materials Project"}, {"formula": "C", "share_of_atoms": 0.208}, {"formula": "N2", "space_group": "P4_2/mnm", "share_of_atoms": 0.056, "formation_energy_eV_per_atom": -0.047, "structure_is_from": "the Materials Project"}], "energy_above_that_mixture_meV_per_atom": 359}, "measured": ["The calculation began from the structure of COD 7213921 (doi:10.1039/c3ce42471e).", "Measured: volume 9.51 Å³/atom (120 K, diffraction)."], "notes_on_the_results": {"notes": ["DFT reaches this structure both by itself and after a learned potential has taken the relaxation's first steps. No distortion of lower symmetry was looked for, except any that an order of spins or orbitals brings, so the crystal may be unstable against one.", "Its volume ends 5% smaller than in the measured structure from which it began. The calculation leaves out thermal and zero-point expansion.", "The strongest bonds, judged by their lengths, form separate C₅H₇N₂ and NO₃ groups, and the shortest contact between those is H–O at 1.72 Å. Between atoms other than H it is O–N at 2.75 Å.", "No other structure of this formula was found to lie lower.", "No moments survive from a start with parallel spins.", "The band gap is direct, at the zone-boundary point k = (0.5, 0, 0). The conduction bands are as low at a point near k = (0.37, 0, −0.14), to within 0.01 eV. Here k is in the reciprocal axes of the conventional cell."]}, "run_times": {"relaxation_and_ground_state": ["The learned potential PET-MAD, first guess at the structure, which DFT may not use (72 atoms): 61 s on 4 vCPUs (AMD EPYC).", "r²SCAN+rVV10 single point, 2 runs (72 atoms, 18 k-points, spin-polarised): 10 to 16 s each on 16 vCPUs (AMD EPYC).", "r²SCAN+rVV10 relaxation, 5 runs (72 atoms): from 21 s (18 k-points, 2 steps) to 31 s (12 k-points, 7 steps) on 16 vCPUs, summing to 2.2 min.", "r²SCAN+rVV10 single point with band energies, 3 runs (72 atoms, 18 k-points): from 27 s (bands at 20 k-points) to 37 s (bands at 35 k-points) on 16 vCPUs (Intel Xeon), summing to 1.7 min.", "Together these used 72 vCPU-minutes."]}}